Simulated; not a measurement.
{"formula": "C15H13N3", "space_group": "P2_1", "property": "relaxed structure and formation energy", "method": {"name": "r²SCAN+rVV10", "program": "dft", "known_error": "On molecular and organic crystals with hydrogen in our tests, none with a Hubbard U, it put 14 formation energies 0.1 eV per atom below their measured enthalpies, and made volumes 5% too small, on average. Its competing phases and elements may have used any of our builds. Put on one zero, their energies agreed within 0.13 meV per atom in nine of ten, but about one magnetic run in fifty ended in another state."}, "notes": ["The hull is built from a list of measured and predicted phases of these elements, in the same method. Most of those were relaxed by a learned potential and then loosely by DFT, which in a few left the potential's cell as it was.", "The formation energy leaves out zero-point energy, which matters with so much hydrogen.", "The cohesive energy is relative to free atoms, and not to free molecules.", "An organic compound can lie far above the hull and still keep, since its bonds change only over high barriers.", "The groups are judged by their atoms' distances, and leave out bonds to metals.", "A label such as C1 counts that element's sites, in the structure's order.", "The formation energy is relative to graphite, H₂ molecules and N₂ molecules.", "Our list of phases has no other structure of this formula, so none was compared.", "In a crystal of molecules, the gap in r²SCAN+rVV10 was typically 35 to 45% narrower than by G₀W₀ in our tests."], "structure": {"cell": {"a": 7.809, "b": 5.607, "c": 13.466, "beta": 99.9}, "sites": [["C", "2a", 0.0251, 0, 0.323], ["C", "2a", 0.052, 0.9266, 0.589], ["C", "2a", 0.1141, 0.3869, 0.3905], ["C", "2a", 0.1528, 0.1733, 0.3466], ["C", "2a", 0.1408, 0.5393, 0.6562], ["C", "2a", 0.1537, 0.9604, 0.9808], ["C", "2a", 0.1668, 0.8062, 0.9014], ["C", "2a", 0.1802, 0.7526, 0.6121], ["C", "2a", 0.2332, 0.9041, 0.0784], ["C", "2a", 0.2605, 0.5948, 0.9205], ["C", "2a", 0.3285, 0.6927, 0.0978], ["C", "2a", 0.3416, 0.5389, 0.0176], ["C", "2a", 0.3602, 0.797, 0.5901], ["C", "2a", 0.4124, 0.631, 0.1998], ["C", "2a", 0.4879, 0.4184, 0.2366], ["H", "2a", 0.0558, 0.8341, 0.2885], ["H", "2a", 0.0819, 0.0919, 0.5538], ["H", "2a", 0.0795, 0.1241, 0.9671], ["H", "2a", 0.1036, 0.8491, 0.8253], ["H", "2a", 0.2139, 0.522, 0.4094], ["H", "2a", 0.2198, 1.0228, 0.1402], ["H", "2a", 0.2404, 0.4035, 0.6728], ["H", "2a", 0.2813, 0.138, 0.3303], ["H", "2a", 0.2705, 0.4722, 0.8595], ["H", "2a", 0.3569, 0.8834, 0.5172], ["H", "2a", 0.4162, 0.3753, 0.0309], ["H", "2a", 0.4325, 0.6302, 0.5911], ["H", "2a", 0.4957, 0.7478, 0.7973], ["N", "2a", 0.4272, 0.7868, 0.2785], ["N", "2a", 0.4574, 0.9583, 0.6645], ["N", "2a", 0.4941, 0.1821, 0.6395]], "relaxed_in": "r²SCAN+rVV10", "before_relaxation": {"source": "a measured one from the Crystallography Open Database", "space_group": "P2_1", "cell": {"a": 7.982, "b": 5.766, "c": 13.788, "beta": 100.34}, "sites": [["C", "2a", 0.0107, 0, 0.3234], ["C", "2a", 0.0603, 0.9122, 0.5922], ["C", "2a", 0.1013, 0.3703, 0.3873], ["C", "2a", 0.1349, 0.1647, 0.3451], ["C", "2a", 0.1502, 0.5403, 0.6559], ["C", "2a", 0.1583, 0.9373, 0.9852], ["C", "2a", 0.1742, 0.7905, 0.9088], ["C", "2a", 0.1876, 0.7474, 0.6141], ["C", "2a", 0.2346, 0.8813, 0.0815], ["C", "2a", 0.2658, 0.5892, 0.9271], ["C", "2a", 0.3287, 0.679, 0.1006], ["C", "2a", 0.3438, 0.5329, 0.0226], ["C", "2a", 0.363, 0.7934, 0.5925], ["C", "2a", 0.4108, 0.6188, 0.2017], ["C", "2a", 0.4879, 0.4154, 0.2373], ["H", "2a", 0.0342, 0.8605, 0.2948], ["H", "2a", 0.083, 0.052, 0.5635], ["H", "2a", 0.0966, 0.0742, 0.9727], ["H", "2a", 0.1229, 0.8278, 0.8447], ["H", "2a", 0.1863, 0.4817, 0.4022], ["H", "2a", 0.2223, 0.9802, 0.1331], ["H", "2a", 0.2339, 0.427, 0.6702], ["H", "2a", 0.2428, 0.1369, 0.331], ["H", "2a", 0.2757, 0.4897, 0.8753], ["H", "2a", 0.3532, 0.8614, 0.5273], ["H", "2a", 0.4065, 0.3966, 0.0342], ["H", "2a", 0.424, 0.6479, 0.5926], ["H", "2a", 0.4991, 0.7816, 0.7982], ["N", "2a", 0.4209, 0.7681, 0.2782], ["N", "2a", 0.4596, 0.9505, 0.6654], ["N", "2a", 0.4998, 0.165, 0.6404]]}}, "values": {"formation_energy_eV_per_atom": 0.03, "energy_above_hull_meV_per_atom": 213, "cohesive_energy_eV_per_atom": 5.14, "band_gap_eV": 3.77, "gap_is_direct": false, "least_direct_gap_eV": 3.86, "density_g_per_cm3": 1.35, "volume_Å3_per_atom": 9.37, "magnetic_order": "none", "covalent_groups_of_non_metals_per_formula_unit": {"C15H13N3": 1}, "dimensions_of_bonding": 0, "is_polar": true, "nearest_neighbours_Å": {"C–H": 1.08, "N–N": 1.31, "C–N": 1.34, "C–C": 1.38}, "neighbours": {"C1, C2, C3, C4, C5, C6, C7, C9, C10 and C12": "1 H at 1.08 Å and 2 C at 1.39 to 1.40 Å (C–C–C 119 to 120°)", "C8 and C11": "3 C at 1.39 to 1.51 Å", "C13": "2 H at 1.09 Å (109° apart), 1 N at 1.46 Å and 1 C at 1.51 Å (N–C–C 111°)", "C14": "1 N at 1.36 Å and 2 C at 1.38 and 1.46 Å", "C15": "1 H at 1.08 Å, 1 N at 1.34 Å and 1 C at 1.38 Å (N–C–C 105°)", "H1, H2, H3, H4, H5, H6, H7, H8, H9, H10, H11, H12 and H13": "1 C at 1.08 to 1.09 Å", "N1": "1 N at 1.31 Å and 1 C at 1.36 Å (N–N–C 109°)", "N2": "1 N at 1.34 Å and 2 C at 1.34 and 1.46 Å", "N3": "2 N at 1.31 and 1.34 Å (107° apart)"}, "lowest_mixture_of_other_formulas": [{"formula": "C", "share_of_atoms": 0.452}, {"formula": "NH3", "space_group": "P2_13", "share_of_atoms": 0.387, "formation_energy_eV_per_atom": -0.365, "structure_is_from": "the Materials Project"}, {"formula": "CH4", "space_group": "I-43m", "share_of_atoms": 0.161, "formation_energy_eV_per_atom": -0.258, "structure_is_from": "the Materials Project"}], "energy_above_that_mixture_meV_per_atom": 213}, "measured": ["Measured at an unlisted temperature: a = 7.982 Å, b = 5.766 Å, c = 13.788 Å and β = 100.34° (Jiang et al., Chemical Communications (Cambridge, United Kingdom), 2016; COD 7118455). The relaxed volume is 7.0% smaller. In the measured cell, the relaxed fractional coordinates put every atom but H within 0.15 Å of its measured place, and every H within 0.32 Å. A measured place of H is often rough, above all where it was found with X-rays, which hardly see H and put it too near the atom that it is bonded to."], "notes_on_the_results": {"notes": ["DFT reaches this structure both by itself and after a learned potential has taken the relaxation's first steps. No distortion of lower symmetry was looked for, except any that an order of spins or orbitals brings, so the crystal may be unstable against one.", "Its volume ends 7% smaller than in the measured structure from which it began. The calculation leaves out thermal and zero-point expansion.", "The strongest bonds, judged by their lengths, form separate C₁₅H₁₃N₃ groups, and the shortest contact between those is H–H at 2.30 Å. Between atoms other than H it is C–N at 3.29 Å.", "No moments survive from a start with parallel spins.", "The band gap is indirect, from the zone-boundary point k = (0.5, 0, −0.5) to Γ. The least direct gap lies at a point near k = (0.17, 0, −0.13). Here k is in the reciprocal axes of the conventional cell."]}, "run_times": {"relaxation_and_ground_state": ["The learned potential PET-MAD, first guess at the structure, which DFT may not use (62 atoms): 26 s on 4 vCPUs (Intel Xeon).", "r²SCAN+rVV10 single point, 2 runs (62 atoms, 18 k-points, spin-polarised): 25 to 34 s each on 16 vCPUs (Intel Xeon).", "r²SCAN+rVV10 relaxation, 4 runs (62 atoms): from 14 s (12 k-points, 7 steps) to 64 s (18 k-points, 14 steps) on 16 vCPUs (Intel Xeon), summing to 2.9 min.", "r²SCAN+rVV10 single point with band energies, 4 runs (62 atoms, 18 k-points): from 19 s (bands at 16 k-points) to 31 s (bands at 55 k-points) on 16 vCPUs (Intel Xeon), summing to 92 s.", "Together these used 88 vCPU-minutes."]}}